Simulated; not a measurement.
{"formula": "PuI3", "space_group": "Cmcm", "property": "one free layer's structure and bands, and the energy to peel it off the crystal", "method": {"name": "r²SCAN+rVV10, with HSE06 for the gap that is marked so", "program": "dft", "known_error": "Layers with moments or a Hubbard U are all but untested against measurement, and in our tests of r²SCAN+rVV10 on others its exfoliation energies lay within the wide scatter of measurements for three crystals and 35% under the one measurement for a fourth, the gaps of 11 monolayers were on average a fifth narrower than tunnelling spectra give on a substrate (which itself narrows them), and the ionisation energies of three dichalcogenides were within 0.15 eV of the usual values on a substrate, so that with the narrow gaps their affinities came out 0.4 to 0.6 eV too large, while wide-gap BN's ionisation energy was 1.5 eV too small. Those tests were all without HSE06."}, "notes": ["The f electrons may fill other orbitals in each run in HSE06 or with spin–orbit coupling, which isn't checked, so those gaps are less sure.", "The layer's other figures leave out spin–orbit coupling.", "The free layer keeps the order of spins that it has within the crystal, and no other was tried.", "The crystal's spins or orbitals distort it. The bulk structure given here averages that out, but the layer keeps it, and its strain and contacts are counted from the distorted crystal.", "The shortest contact between the crystal's layers is I–I.", "The layer was relaxed with about 14 Å of vacuum between its images, keeping its symmetry, and wasn't tested for distortions or unstable vibrations. Its cell is converged to about 0.3% by its stress, with any steps made between relaxations in fixed cells.", "The space group and the ground state are the bulk crystal's, as are the sizes of the errors in the later notes, though their warnings about the method hold for the layer too.", "The remaining notes are on the crystal's structure and ground state.", "A partly filled 5f shell has several states in r²SCAN, and a calculation can end in one that is up to 0.1 eV per atom above the lowest, with another gap and another ranking of the magnetic orders.", "r²SCAN puts the filled 5f levels of plutonium too high and the empty ones too low, so the real gap may be much wider than r²SCAN's, as it was by 1.5 to 2 eV in our tests of three dioxides.", "r²SCAN+rVV10 can choose the wrong magnetic order, or give one to a crystal that really has none."], "caution": "Some of these results are doubtful; see the notes after them.", "values": {"exfoliation_energy_meV_per_Å2": 14.9, "exfoliation_energy_meV_per_atom": 79, "layer_band_gap_eV": 0.59, "layer_gap_is_direct": true, "layer_valence_top_at": "Γ", "layer_conduction_bottom_at": "Γ", "layer_band_gap_hse06_eV": 2.2, "layer_band_gap_with_spin_orbit_eV": 0.59, "layer_ionisation_energy_eV": 5.84, "layer_electron_affinity_eV": 5.25, "layer_magnetic_order": "ferromagnetic", "layer_net_moment_μB_per_formula_unit": 5.0, "layer_thickness_between_outermost_nuclei_Å": 4.87, "layer_strain_when_freed_percent": {"least": -0.3, "greatest": 0.1}, "layer_spacing_in_the_crystal_Å": 7.04, "shortest_contact_between_layers_Å": 4.23}, "structure": {"free_layer": {"layer_group_in_its_standard_setting": "p2_1/m11", "cell": {"a": 4.263, "b": 9.964, "gamma": 90.0}, "columns": ["element", "x", "y", "height_Å", "moment_within_its_sphere_μB"], "atoms": [["Pu", 0.75, 0.752, -0.165, 4.93], ["Pu", 0.25, 0.248, 0.165, 4.93], ["I", 0.25, 0.7475, -2.437, -0.06], ["I", 0.75, 0.4302, -1.464, -0.05], ["I", 0.75, 0.0663, -1.453, -0.06], ["I", 0.25, 0.9337, 1.453, -0.06], ["I", 0.25, 0.5698, 1.464, -0.05], ["I", 0.75, 0.2525, 2.437, -0.06]], "relaxed_in": "r²SCAN+rVV10"}, "bulk_crystal": {"cell": {"a": 4.278, "b": 14.075, "c": 9.952}, "sites": [["Pu", "4c", 0, 0.2403, 0.25], ["I", "4c", 0, 0.5793, 0.25], ["I", "8f", 0, 0.1463, 0.567]], "relaxed_in": "r²SCAN+rVV10", "starting_structure": "a calculated one from the Materials Project"}}, "ground_state": {"method": "r²SCAN+rVV10", "program": "dft", "energy_above_hull_meV_per_atom": 0, "magnetic_order": "ferromagnetic", "kind_of_order_is_decided_in_this_method": false}, "notes_on_the_results": {"notes": ["Where the edges lie is less sure than the gap, since other valleys may come close.", "In HSE06, by the DFT code, at the same positions and without spin–orbit coupling, the layer's gap is 2.20 eV. The crystal's gap in HSE06 is 1.99 eV.", "In the DFT code's r²SCAN+rVV10, the layer's gap is 0.59 eV with spin–orbit coupling and 0.59 eV without. The gaps alone don't show whether it has inverted the bands. The run with the coupling was started with the spins along the layer's normal.", "The layer keeps about the crystal's gap, which suggests that its f electrons fill the same orbitals. If they don't, the exfoliation energy may be far off.", "The remaining notes are on the crystal's structure and ground state.", "The ground state's moments on plutonium are the spins alone, without the orbital moments that spin–orbit coupling brings. The real moments on plutonium, and their order, may be quite different, or they may vanish.", "The magnetic order is undecided, since an order that lay near or below parallel spins in rougher runs has no final run on this structure.", "A distortion to a lower symmetry strains the crystal by up to 0.5% and shifts atoms by up to 0.02 Å, which is averaged out in the structure that is given."]}, "run_times": {"this_property": ["r²SCAN+rVV10 single point, 12 runs (spin-polarised): from 2.2 min (8 atoms, 32 k-points, cell with vacuum) to 12 min (16 atoms, 96 k-points) on 16 vCPUs (AMD EPYC), summing to 80 min.", "r²SCAN+rVV10 single point (16 atoms, 96 k-points, spin-polarised): 17 min on 32 vCPUs (AMD EPYC).", "r²SCAN+rVV10 relaxation in a fixed cell, 4 runs (16 atoms, 16 k-points, spin-polarised, cell with vacuum): from 6.5 min (3 steps) to 8.2 min (4 steps) on 16 vCPUs (AMD EPYC), summing to 29 min.", "r²SCAN+rVV10 single point, with its SCF unconverged (16 atoms, 96 k-points, spin-polarised): 14 min on 16 vCPUs (AMD EPYC).", "r²SCAN+rVV10 single point with band energies, 5 runs (8 atoms, spin-polarised, cell with vacuum): from 1.9 min (32 k-points, bands at 10 k-points) to 4.3 min (32 k-points, bands at 64 k-points) on 16 vCPUs (AMD EPYC), summing to 13 min.", "HSE06 single point with band energies, 2 runs (8 atoms, 15 k-points, bands at 2 k-points, spin-polarised, cell with vacuum): 7.4 to 18 min each on 32 vCPUs (AMD EPYC).", "HSE06 single point with band energies, 2 runs (8 atoms, 30 k-points, bands at 2 k-points, spin-polarised): 4.2 to 6.2 min each on 16 vCPUs (AMD EPYC).", "PBEsol+U single point, 4 runs (8 atoms, spin-polarised): from 10 s (12 k-points) to 3.0 min (6 k-points, cell with vacuum) on 4 vCPUs (AMD EPYC), summing to 3.7 min.", "PBEsol+U search for the lowest filling of the orbitals, 2 runs (8 atoms, spin-polarised, light settings): 3.1 min (12 k-points) and 4.9 min (6 k-points, cell with vacuum) on 4 vCPUs (AMD EPYC).", "r²SCAN+rVV10+SOC single point with band energies, 2 runs (8 atoms, 16 k-points, cell with vacuum): 8.7 min (bands at 20 k-points) and 9.2 min (with a search for the band edges over many further k-points) on 16 vCPUs (AMD EPYC).", "Together these used 67 vCPU-hours."]}}